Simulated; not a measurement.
{"formula": "AgTaS3", "space_group": "P2_1/m", "property": "relaxed structure and formation energy", "method": {"name": "r²SCAN+rVV10", "program": "dft", "known_error": "On layered crystals in our tests, it missed measured formation enthalpies by 0.08 eV per atom and volumes by 1.9% on average. Its competing phases and elements may have used any of our builds. Put on one zero, their energies agreed within 0.13 meV per atom in nine of ten, but about one magnetic run in fifty ended in another state."}, "notes": ["A learned potential took the relaxation's first steps, and DFT finished it. No distortion of lower symmetry was looked for, except any that an order of spins or orbitals brings, so the crystal may be unstable against one.", "The values with spin–orbit coupling rest on a further run, with no atom moved. All the others leave it out.", "The hull is built from a list of measured and predicted phases of these elements, in the same method. Most of those were relaxed by a learned potential and then loosely by DFT, which in a few left the potential's cell as it was.", "In our tests the cohesive energies of 22 transition metals missed by 0.4 eV per atom on average, and a compound carries its elements' errors in proportion.", "A label such as S1 counts that element's sites, in the structure's order.", "The formation energy is relative to fcc Ag, bcc Ta and orthorhombic S₈.", "r²SCAN+rVV10 puts Cu's and Ag's filled d levels too high, so such a compound's gap is typically 0.6 to 1.1 eV too narrow, and can close."], "caution": "Some of these results are doubtful; see the notes after them.", "structure": {"cell": {"a": 7.079, "b": 3.269, "c": 8.549, "beta": 102.12}, "sites": [["Ag", "2e", 0.0254, 0.25, 0.1618], ["Ta", "2e", 0.4052, 0.25, 0.7669], ["S", "2e", 0.3644, 0.25, 0.3], ["S", "2e", 0.6771, 0.25, 0.0321], ["S", "2e", 0.811, 0.25, 0.3915]], "relaxed_in": "r²SCAN+rVV10", "before_relaxation": {"source": "a calculated one from the Alexandria database", "space_group": "P-1", "cell": {"a": 3.291, "b": 7.143, "c": 9.278, "alpha": 78.73, "beta": 89.64, "gamma": 89.02}, "sites": [["Ag", "2i", 0.24, 0.4823, 0.1588], ["Ta", "2i", 0.251, 0.0881, 0.7841], ["S", "2i", 0.241, 0.1435, 0.2762], ["S", "2i", 0.2537, 0.7019, 0.3653], ["S", "2i", 0.2569, 0.8258, 0.0312]]}}, "values": {"formation_energy_eV_per_atom": -0.761, "energy_above_hull_meV_per_atom": 54, "cohesive_energy_eV_per_atom": 4.91, "band_gap_eV": 0.33, "gap_is_direct": true, "least_direct_gap_eV": 0.33, "density_g_per_cm3": 6.61, "volume_Å3_per_atom": 19.34, "magnetic_order": "none", "formation_energy_with_spin_orbit_eV_per_atom": -0.757, "band_gap_with_spin_orbit_eV": 0.34, "least_direct_gap_with_spin_orbit_eV": 0.34, "dimensions_of_bonding": 2, "is_polar": false, "nearest_neighbours_Å": {"Ag–S": 2.44, "Ta–S": 2.45}, "neighbours": {"Ag": "5 S (3 at 2.44 to 2.72 and 2 at 3.36 Å) and 4 Ag (2 at 3.17 and 2 at 3.27 Å)", "Ta": "7 S at 2.45 to 2.65 Å", "S1": "1 Ag at 2.44 Å and 2 Ta at 2.46 Å", "S2": "3 Ag (1 at 2.48 and 2 at 3.36 Å) and 3 Ta (2 at 2.53 and 1 at 2.65 Å)", "S3": "2 Ta at 2.45 Å (84° apart) and 1 Ag at 2.72 Å"}, "shortest_distances_of_other_pairs_Å": {"Ta–Ta": 3.27, "Ag–Ta": 3.62}, "lowest_mixture_of_other_formulas": [{"formula": "TaS3", "space_group": "P2_1/m", "share_of_atoms": 0.387, "formation_energy_eV_per_atom": -0.964, "structure_is_from": "the Materials Project"}, {"formula": "Ag7TaS6", "space_group": "Pc", "share_of_atoms": 0.361, "formation_energy_eV_per_atom": -0.354, "structure_is_from": "the Materials Project"}, {"formula": "AgTa4S8", "space_group": "P6_3/mmc", "share_of_atoms": 0.252, "formation_energy_eV_per_atom": -1.131, "structure_is_by_analogy": true}], "energy_above_that_mixture_meV_per_atom": 24}, "measured": ["Measured on AgTaS3 (phase not stated): density 6.82 g/cm³ (orthorhombic, layered).", "Measured on TaAgS3 (Cmc21): volume 18.39 Å³/atom (diffraction)."], "notes_on_the_results": {"notes": ["With a gap as narrow as this crystal's, r²SCAN+rVV10 can put the wrong valley lowest, as it does in Ge.", "The crystal's relaxation began in space group P-1 with 10 atoms in the primitive cell, and ended within 0.03 Å of the higher symmetry of space group P2_1/m.", "Through its 5 S, Ag shares edges with 2 Ag and 5 Ta, and corners with 2 Ag (Ag–S–Ag 58°) and 3 Ta. Through its 7 S, Ta shares faces with 2 Ta, edges with 5 Ag and 2 Ta, and corners with 3 Ag.", "The strongest bonds, judged by their lengths, form layers, and the shortest contact between those is S–S at 3.34 Å.", "The crystal lies 54 meV per atom above another structure of this formula, a measured one (COD 1509528) in space group Cmcm. That structure has a formation energy of −0.815 eV per atom and 18.4 Å³ per atom, and is listed with 10 atoms in its primitive cell. On its own mesh of k-points, that structure's gap is zero in r²SCAN+rVV10.", "No moments survive from a start with parallel spins.", "The band gap is direct, at the zone-boundary point k = (0.5, 0, 0). Here k is in the reciprocal axes of the conventional cell.", "Spin–orbit coupling changes the gap by at most a third, and on average narrows the direct gaps by under a third of the least one, so the bands are taken not to be inverted by it."]}, "run_times": {"relaxation_and_ground_state": ["The learned potential PET-MAD, first guess at the structure, which DFT may not use (10 atoms): 17 s on 4 vCPUs (AMD EPYC).", "r²SCAN+rVV10 single point, 3 runs (10 atoms): from 5 s (240 k-points) to 11 s (48 k-points, spin-polarised) on 16 vCPUs, summing to 21 s.", "r²SCAN+rVV10 single point, 2 runs (10 atoms, 72 k-points): 6 s and 8 s (light settings) on 4 vCPUs.", "r²SCAN+rVV10 relaxation, 3 runs (10 atoms): from 6 s (96 k-points, 2 steps) to 23 s (96 k-points, 11 steps) on 16 vCPUs, summing to 41 s.", "r²SCAN+rVV10 single point with band energies, 2 runs (10 atoms, 120 k-points): 5 s (bands at 7 k-points) and 10 s (bands at 336 k-points) on 16 vCPUs (AMD EPYC).", "r²SCAN+rVV10+SOC single point with band energies, 2 runs (10 atoms, 72 k-points): 10 s (bands at 13 k-points) and 12 s (with a search for the band edges over many further k-points) on 16 vCPUs (AMD EPYC).", "Together these used 28 vCPU-minutes."]}}